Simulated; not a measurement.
{"formula": "BaThSb2", "space_group": "R-3m", "property": "refractive index and optical absorption", "method": {"name": "r²SCAN+rVV10 by independent particles, moved to HSE06's gap, without excitons, local fields, phonons or spin–orbit coupling", "program": "dft", "known_error": "In our test on PbTe, whose gap spin–orbit coupling nearly closes, this method falsely made it a solar cell of 28% efficiency."}, "notes": ["Coordinates of k are in the reciprocal axes of the conventional cell.", "The remaining notes are on the crystal's structure and ground state.", "With spin–orbit coupling a gap in r²SCAN+rVV10 is usually too narrow, so it needn't be nearer the real one than the gap without."], "caution": "Some of these results are doubtful; see the notes after them.", "values": {"refractive_index_at_long_wavelengths": 3.77, "electronic_permittivity": 14.2, "refractive_index_at_589_nm": 3.31, "refractive_index_at_589_nm_by_polarisation": {"across c": 3.4, "along c": 3.13}, "birefringence_at_long_wavelengths": 0.266, "birefringence_at_589_nm": 0.265, "abbe_number": null, "onset_of_direct_absorption_at_1_per_μm_eV": 0.82, "onset_above_band_gap_eV": 0.54, "onset_of_direct_absorption_at_10_per_μm_eV": 1.03, "direct_absorption_at_589_nm_per_μm": 34, "efficiency_of_an_ideal_solar_cell_0.5_μm_thick_by_direct_absorption_percent": 3.0}, "structure": {"cell": {"a": 4.667, "c": 23.845}, "sites": [["Ba", "3a", 0, 0, 0], ["Th", "3b", 0, 0, 0.5], ["Sb", "6c", 0, 0, 0.2393]], "relaxed_in": "r²SCAN+rVV10", "starting_structure": "a calculated one from the Alexandria database"}, "ground_state": {"method": "r²SCAN+rVV10", "program": "dft", "energy_above_hull_meV_per_atom": 0, "magnetic_order": "none"}, "notes_on_the_results": {"notes": ["Spin–orbit coupling takes much of HSE06's gap, so this spectrum, which lacks it, may be far from the real one.", "Every transition is moved up by 0.15 eV, which makes the least direct gap 0.81 eV, as in HSE06. The band gap in HSE06 is 0.28 eV, and without phonons nothing is absorbed between the two.", "The transition across r²SCAN+rVV10's least direct gap, at the zone-boundary point k = (0, 0.5, 1), is allowed: its Kane energy 2|p|²/m is 1.36 eV, as a mean over polarisations (2.0 across c and 0.00 along c). Another strong transition lies only 0.05 eV higher, and isn't counted.", "The polarisations' onsets lie close together: their spread, from where one reaches 1 per μm to where all do, is 0.04 eV.", "Up to 8 eV, the mean ε₂, smoothed by 0.1 eV, has peaks of 11 at 1.9 eV, 11 at 3.0 eV and 11 at 5.0 eV.", "Light of 589 nm lies above the direct gap, so the index there is the real part of a complex one, which we haven't tested and which can change fast with the wavelength. The mean index doesn't rise from 656 nm to 486, where it is 3.57 and 3.13, so it has no Abbe number.", "Sunlight (AM1.5G) offers 69.0 mA/cm² above the band gap of 0.28 eV, of which a film 500 nm thick on a mirror, with no reflection at its front, absorbs 53.4 by direct transitions. With only the radiative loss of a perfect absorber with that gap, a film's efficiency would be 3.0%.", "Spin–orbit coupling, which is left out, leaves little or no band gap, and may move the onsets too. A solar cell's efficiency could be far from this one.", "The onsets share the error of HSE06's gap. In our tests on 27 semiconductors to which it gave under 1 eV, HSE06 missed the measured gap by 0.2 eV on average.", "The remaining notes are on the crystal's structure and ground state.", "In r²SCAN+rVV10, a gap as narrow as this crystal's is often half the real one, or less."]}, "run_times": {"this_property": ["HSE06 single point with band energies, 2 runs (4 atoms, 108 k-points): 14 s (bands at 1 k-point) and 17 s (bands at 5 k-points) on 16 vCPUs.", "r²SCAN+rVV10 single point with independent-particle optics (4 atoms, 256 k-points, 69 bands, k·p interpolation between the k-points): 20 s on 4 vCPUs (AMD EPYC).", "r²SCAN+rVV10 single point with independent-particle optics (4 atoms, 256 k-points, 1 k-point for the optics, 25 empty bands): 10 s on 4 vCPUs (AMD EPYC).", "Together these used 10 vCPU-minutes."]}}